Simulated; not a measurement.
{"formula": "ZrGe", "space_group": "Pnma", "property": "lattice thermal conductivity", "of": {"temperature_K": 600}, "method": {"name": "the phonons' Boltzmann equation with three-phonon, four-phonon and isotope scattering but none by electrons, and wave-like tunnelling between branches, on forces from r²SCAN", "program": "The DFT code, phono3py 4.13 and FourPhonon 1.3, with our own scripts for the force constants", "known_error": "In our test on six metals, against the lattice's part in published calculations that have the electrons' scattering, three came within 15% and three were about 2 to 4 times too high, and four carbides and nitrides that we checked for their high values were 4 to 9 times too high."}, "notes": ["The conductivity is a mean over directions, for the perfect lattice as it is at 0 K, whether or not that survives to this temperature.", "The force constants were fitted to the forces in 140 randomly displaced supercells, without the long-range forces of Born charges, which need a gap.", "In r²SCAN the crystal has no gap, or one of under 0.1 eV. Heat that electrons carry, which is most of a good metal's, is left out, and so is their scattering of phonons. In our test, InAs, InSb and black phosphorus, whose calculated gaps are under 0.1 eV, came within 13% of their measured conductivities. Cu, TiC and θ-TaN came within 15% of the lattice's part in published calculations that have that scattering, but W was 4 times as high. Al was about 2 to 3.5 times as high as published even without it.", "The strongest bonds set the cubic forces' share, which says little of a loosely held atom.", "The carriers' medians are weighted by the heat that each mode carries, and that of the free path needn't be the product of the other two. These medians follow whichever modes still carry the heat, so more scattering can raise them.", "Branches are counted from the lowest at each wavevector.", "The phonons' mesh has 1,485 wavevectors, and a listed mode's share of the heat is that of all its equivalent wavevectors together. The modes nearest Γ also stand for the longer waves that the mesh misses, so their shares, and those of the lowest frequencies, depend on the mesh.", "Tunnelling between branches is in the conductivity, and is left out of the shares of the heat and of the medians. Tunnelling isn't calculated again for any figure in grains, with one isotope or without four-phonon scattering.", "The grains' walls are taken to scatter every phonon.", "The heat capacity and the diffusivity too are the vibrations' alone.", "The supercells' electrons are smeared by 0.2 eV, which weakens any anomaly that comes from the Fermi surface.", "Wavevectors q are in the reciprocal axes of the conventional cell."], "structure": {"cell": {"a": 7.102, "b": 3.916, "c": 5.408}, "sites": [["Zr", "4c", 0.1773, 0.25, 0.1314], ["Ge", "4c", 0.0476, 0.25, 0.6532]], "relaxed_in": "r²SCAN", "starting_structure": "a calculated one from the Materials Project"}, "values": {"conductivity_W_per_m_K": 8.9, "conductivity_by_axis_W_per_m_K": {"a": 9.7, "b": 11, "c": 6.1}, "isotopically_pure_conductivity_W_per_m_K": 9.5, "conductivity_in_100_nm_grains_W_per_m_K": 7.1, "lattice_thermal_diffusivity_mm2_per_s": 4.1, "isochoric_heat_capacity_MJ_per_m3_K": 2.17, "heat_carriers": {"median_free_path_nm": 15, "median_speed_km_per_s": 2.6, "median_lifetime_ps": 5.6, "percent_of_heat_capacity_that_carries_half_the_heat": 5.3}, "frequency_below_which_heat_is_carried_cm-1": {"50%": 104, "90%": 188}, "percent_of_heat_by_frequency_cm-1": {"0 to 25": 3, "25 to 50": 14, "50 to 75": 16, "75 to 100": 15, "100 to 125": 11, "125 to 150": 10, "150 to 175": 19, "175 to 200": 5, "200 to 225": 5, "over 225": 1}, "percent_of_heat_by_branch": {"1": 19, "2": 15, "3": 18, "4": 4, "5": 2, "6": 2, "7 to 24": 39}, "modes_that_carry_the_most_heat": [{"branch": 3, "at": "q = (1/9, 0, 0)", "equivalent_wavevectors": 2, "frequency_cm-1": 28, "speed_km_per_s": 5.3, "lifetime_ps": 56, "percent_of_heat": 1.2}, {"branch": 3, "at": "q = (1/9, 1/15, 1/11)", "equivalent_wavevectors": 8, "frequency_cm-1": 55, "speed_km_per_s": 5.7, "lifetime_ps": 14, "percent_of_heat": 1.1}, {"branch": 3, "at": "q = (0, 1/15, 1/11)", "equivalent_wavevectors": 4, "frequency_cm-1": 42, "speed_km_per_s": 5.3, "lifetime_ps": 27, "percent_of_heat": 1.1}, {"branch": 3, "at": "q = (1/9, 0, 1/11)", "equivalent_wavevectors": 4, "frequency_cm-1": 43, "speed_km_per_s": 5.6, "lifetime_ps": 23, "percent_of_heat": 1.0}, {"branch": 3, "at": "q = (0, 1/15, 0)", "equivalent_wavevectors": 2, "frequency_cm-1": 30, "speed_km_per_s": 5.2, "lifetime_ps": 39, "percent_of_heat": 0.9}, {"branch": 3, "at": "q = (0, 0, 1/11)", "equivalent_wavevectors": 2, "frequency_cm-1": 34, "speed_km_per_s": 5.9, "lifetime_ps": 28, "percent_of_heat": 0.8}, {"branch": 1, "at": "q = (1/9, 1/15, 1/11)", "equivalent_wavevectors": 8, "frequency_cm-1": 26, "speed_km_per_s": 2.8, "lifetime_ps": 38, "percent_of_heat": 0.7}, {"branch": 1, "at": "q = (1/9, 1/15, 0)", "equivalent_wavevectors": 4, "frequency_cm-1": 20, "speed_km_per_s": 2.6, "lifetime_ps": 72, "percent_of_heat": 0.7}], "heat_capacity_weighted_anharmonic_linewidth_percent_of_frequency": 0.99, "cubic_forces_at_classical_thermal_displacements_percent_of_harmonic": 19, "four_phonon_percent_of_heat_carrying_phonons_scattering": 13, "tunnelling_percent_of_conductivity": 3}, "ground_state": {"method": "r²SCAN", "program": "dft", "energy_above_hull_meV_per_atom": 0, "magnetic_order": "none"}, "notes_on_the_results": {"notes": ["The conductivity would be 18% higher without four-phonon scattering, and 4% lower in the relaxation-time approximation.", "Our own correction for the longest sound waves, which phono3py's mesh samples poorly, gives 5% of the conductivity.", "A separate calculation of its harmonic spectrum, by frozen waves, found no imaginary mode at its own wavevectors."]}, "run_times": {"this_property": ["Drawing of randomly displaced supercells: 1 s on 4 vCPUs (AMD EPYC).", "r²SCAN single point, 144 runs: from 9 s (24 atoms, 36 k-points) to 2.4 min (40 atoms, 42 k-points) on 16 vCPUs, summing to 82 min.", "phono3py and FourPhonon, phonon Boltzmann transport with three-phonon scattering and randomly sampled four-phonon processes, after a fit of force constants to given forces (8 atoms, 1,485 three-phonon q-points): 4.0 min on 16 vCPUs (Intel Xeon).", "Together these used 23 vCPU-hours."]}}